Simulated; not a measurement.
{"formula": "Pd7SnBi2As2", "space_group": "I4/mmm", "property": "band gap", "method": {"name": "HSE06, without phonons or spin–orbit coupling, but for the values that name the coupling", "program": "dft", "known_error": "In our tests HSE06 closed several narrow gaps, of up to 0.3 eV, and an optical one of 0.75 eV. A zero can also be false where the real crystal has a lower symmetry."}, "caution": "The crystal's structure or ground state is in some doubt; see the notes after the results.", "values": {"band_gap_eV": 0.0, "band_gap_with_spin_orbit_eV": 0.0}, "structure": {"cell": {"a": 3.962, "c": 30.426}, "sites": [["Pd", "2a", 0, 0, 0], ["Pd", "4e", 0, 0, 0.1956], ["Pd", "8g", 0, 0.5, 0.0679], ["Sn", "2b", 0, 0, 0.5], ["Bi", "4e", 0, 0, 0.2877], ["As", "4e", 0, 0, 0.1157]], "relaxed_in": "r²SCAN", "starting_structure": "a calculated one from the Alexandria database"}, "ground_state": {"method": "r²SCAN", "program": "dft", "energy_above_hull_meV_per_atom": 34, "band_gap_eV": 0.0, "band_gap_with_spin_orbit_eV": 0.0, "magnetic_order": "none"}, "notes_on_the_results": {"notes": ["When HSE06 is made self-consistent with spin–orbit coupling, there is still no gap.", "The remaining notes are on the crystal's structure and ground state.", "The crystal's relaxation moved far from the starting structure.", "The crystal's relaxation began in space group C2/m with 12 atoms in the primitive cell, and ended within 0.03 Å of the higher symmetry of space group I4/mmm."]}, "run_times": {"this_property": ["HSE06 single point with band energies (12 atoms, 75 k-points, bands at 9 k-points): 70 s on 16 vCPUs (Intel Xeon).", "r²SCAN+SOC single point with band energies (12 atoms, 120 k-points, with a search for the band edges over many further k-points): 2.4 min on 16 vCPUs (Intel Xeon).", "HSE06+SOC single point with band energies (12 atoms, 75 k-points, bands at 4 k-points): 3.1 min on 32 vCPUs (AMD EPYC).", "Together these used 2.6 vCPU-hours."]}}